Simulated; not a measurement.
{"material": "amorphous Al₅₉Ti₂₉Zr₁₂ oxide", "nominal_atomic_percent": {"Al": 21.81, "O": 63.03, "Ti": 10.72, "Zr": 4.44}, "how_its_cells_were_made": "The learned potential PET-MAD-S 1.6 cooled 6 melts of about 101 atoms (starting temperature 3100 to 3500 K) at 67 to 77 K/ps, with its pressure corrected to DFT's, to 45% of their starting temperature, and then to 300 K in a few ps. VASP, in r²SCAN+rVV10 without spin, then relaxed each glass's atoms and volume at 0 K. Springs kept the hot anions from pairing. So fast a quench leaves more disorder than a real glass has, and the composition may really crystallise or unmix.", "cell": "Number 3 of 6. One cell's values scatter about the glass's.", "atoms_in_the_cell": {"Al": 22, "O": 63, "Ti": 11, "Zr": 4}, "structure": {"method": "A learned potential's quench, last relaxed in r²SCAN+rVV10 by our DFT code.", "cubic_cell_side_angstrom": 10.215, "positions_angstrom": {"Al": [[5.48, 9.62, 1.06], [10.1, 2.57, 2.43], [0.66, 10.13, 7.2], [9.95, 7.56, 5.91], [3.09, 8.57, 2.3], [7.01, 2.4, 1.69], [7.69, 2.86, 4.46], [0.43, 9.99, 4.0], [4.74, 3.56, 3.29], [7.23, 0.55, 9.32], [7.71, 10.07, 3.54], [8.78, 3.32, 10.05], [9.87, 6.47, 9.92], [5.73, 7.64, 3.24], [4.8, 2.46, 10.19], [6.64, 7.91, 6.05], [10.12, 4.37, 5.09], [7.31, 5.59, 4.45], [7.74, 8.05, 9.31], [7.7, 3.02, 7.35], [7.32, 5.74, 1.35], [8.3, 0.27, 6.18]], "O": [[6.87, 0.08, 7.59], [4.36, 5.49, 6.92], [1.35, 6.19, 9.22], [5.78, 6.25, 2.16], [4.83, 3.82, 8.96], [4.86, 8.47, 6.47], [2.14, 9.59, 3.35], [9.1, 0.48, 4.55], [0.11, 5.81, 6.37], [3.97, 2.91, 5.98], [6.98, 4.64, 7.53], [4.08, 6.65, 9.09], [9.68, 1.24, 7.27], [8.2, 6.13, 2.99], [6.24, 1.18, 0.54], [8.3, 4.53, 5.39], [5.24, 3.1, 1.65], [6.35, 9.11, 9.82], [0.27, 2.86, 9.52], [8.7, 9.74, 9.61], [4.54, 1.25, 8.77], [1.27, 9.3, 8.68], [8.29, 7.07, 0.59], [1.43, 0.42, 0.63], [8.21, 6.97, 5.91], [9.01, 4.97, 9.28], [9.34, 3.21, 3.81], [7.13, 9.39, 5.16], [4.16, 8.22, 3.69], [2.08, 3.95, 8.14], [9.24, 9.42, 2.38], [6.18, 5.78, 10.06], [6.33, 4.01, 3.99], [9.17, 7.24, 8.43], [0.12, 8.13, 4.27], [1.97, 1.29, 7.8], [7.44, 1.99, 5.99], [3.47, 2.13, 3.57], [8.95, 1.97, 1.2], [7.13, 1.58, 3.24], [1.45, 3.36, 1.93], [1.92, 7.82, 6.4], [3.2, 5.1, 1.0], [1.22, 3.08, 5.67], [6.46, 9.12, 2.52], [0.29, 5.46, 1.16], [6.69, 7.3, 7.87], [3.69, 9.27, 8.66], [9.35, 3.71, 7.26], [3.01, 2.26, 0.25], [0.62, 5.43, 3.82], [1.49, 0.18, 5.55], [7.7, 2.31, 8.97], [0.88, 1.28, 3.04], [2.04, 7.1, 2.42], [3.53, 4.79, 3.64], [3.93, 0.48, 6.0], [0.35, 8.04, 0.67], [6.1, 6.82, 4.73], [9.54, 9.12, 6.64], [4.31, 8.06, 1.09], [3.85, 0.12, 1.53], [7.68, 4.0, 1.14]], "Ti": [[8.73, 5.63, 7.4], [2.67, 0.54, 9.3], [2.66, 1.91, 5.27], [9.98, 9.73, 0.7], [5.68, 5.8, 8.26], [2.48, 1.4, 2.01], [2.1, 5.25, 2.74], [4.55, 6.29, 0.65], [0.58, 2.7, 7.64], [4.98, 10.09, 7.46], [3.78, 3.92, 7.46]], "Zr": [[9.97, 7.11, 2.54], [3.14, 8.96, 5.25], [1.63, 4.29, 10.16], [2.41, 7.6, 8.32]]}}, "density": {"method": "The volume that VASP's r²SCAN+rVV10 gave after the learned potential's quench.", "known_error": "It was 4% from the measured density (root mean square) in 45 oxide glasses and dense films.", "g_per_cm3": 3.88}, "thermal_conductivity": {"method": "Calculated by the harmonic theory of Allen and Feldman, in r²SCAN+rVV10 without spin, by our plane-wave PAW DFT code. That relaxed the cell's atoms again at its volume, to 0.003 eV/Å, and found its force constants by perturbation theory, at 500 eV and Γ. They were interpolated to 4×4×4 wavevectors, with the long-ranged forces of the Born charges. A mode's diffusivity sums its couplings to the others by the heat flux, and we gave that sum's delta function a Gaussian's standard deviation of 1.4 meV, which is four spacings of the lower half of the modes. The modes have Bose–Einstein statistics, and the structure is frozen at every temperature. Anharmonicity, the long free paths of sound waves, any electrons' heat and a film's interfaces are left out.", "known_error": "It usually reads low, and it failed its check on films. For about 55 bulk oxide glasses at room temperature, it gave a median 0.8 of the measured value, and 0.65 to 1.1 for eight in ten. About a quarter of those were measured as diffusivities, which we multiplied by our own heat capacities. For 19 oxide and nitride films the median was 0.8 too, but that range was 0.5 to 1.6, and it predicted the changes between one laboratory's films no better than assuming none. In–Zn and In–Ga–Zn oxides read 0.45 to 0.75, and no oxide of Hf or Zr could be checked. Other temperatures are nearly unchecked, and the cold values can be much lower still, as Si₃N₄'s was at 100 K.", "at_300_k_w_per_m_k": 1.34, "along_x_y_and_z_at_300_k_w_per_m_k": [1.31, 1.34, 1.38], "by_temperature_w_per_m_k": {"100 K": 0.514, "150 K": 0.812, "200 K": 1.04, "250 K": 1.22, "300 K": 1.34, "400 K": 1.5, "500 K": 1.59, "600 K": 1.65}}, "dielectric_response": {"method": "Perturbation theory in r²SCAN+rVV10 by our DFT code, on a shifted 2×2×2 mesh, with the ions' part from the harmonic modes at Γ. One soft mode can dominate that part in a cell.", "known_error": "These weren't themselves checked against measurements. In 356 oxide cells both constants were a median 2% above those of a method in VASP, whose static constant erred by about 25% against measured oxides. That one was 1.6 to 1.8 times too high for five of nine films with much La or Zr, and only 0.4 to 0.6 of the four highest measured constants, those of Nb₂O₅, SrTa₂O₆, LaLuO₃ and a bismuth borate.", "electronic_dielectric_constant": 4.0, "static_dielectric_constant": 15.8, "mean_born_charges_e": {"Al": 3.09, "O": -2.17, "Ti": 4.5, "Zr": 4.83}}, "run_times": ["r²SCAN+rVV10 relaxation, perturbation theory with a field and Allen–Feldman sums in our DFT code (100 atoms): 373 s on 16 vCPUs (AMD EPYC)."]}